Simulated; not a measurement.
{"formula": "Hg(PF6)Cl", "space_group": "C2", "property": "effective masses", "method": {"name": "r²SCAN+rVV10 without spin–orbit coupling or phonons, as the bare bands' conductivity masses, averaged over each edge's carriers at 300 K", "program": "The DFT code and BoltzTraP2 26.3.1", "known_error": "We have no test on bands as narrow as its holes', whose masses depend strongly on the functional, and whose real carriers often hop as small polarons, while in our tests the electrons' masses of 12 semiconductors were 8% off HSE06's."}, "notes": ["A carrier's mass is the harmonic mean over directions.", "The distance to the next band is the least at one k-point, among the states within 0.1 eV of the edge.", "Values are capped at 50 mₑ. A heavier mass is only rough, and the interpolation's noise can make it far too light.", "Coordinates of k are in the reciprocal axes of the conventional cell.", "The remaining notes are on the crystal's structure and ground state.", "The gap of a halide in r²SCAN+rVV10 is typically 25 to 35% too narrow, by our tests."], "caution": "Some of these results are doubtful; see the notes after them.", "values": {"electron_mass_mₑ": 0.47, "electron_masses_by_direction_mₑ": {"along c": 0.2, "along b": 1.2, "normal to the bc plane": 1.7}, "electron_density_of_states_mass_mₑ": 0.71, "effective_density_of_conduction_states_at_300_K_per_cm3": 1.5e+19, "conduction_bottom_at": "Γ", "distance_to_the_next_conduction_band_eV": "over 5", "hole_mass_mₑ": 4.7, "hole_masses_by_direction_mₑ": {"normal to the ab plane": 1.8, "along a": 11, "along b": "over 50"}, "hole_density_of_states_mass_mₑ": 12, "effective_density_of_valence_states_at_300_K_per_cm3": 9.9e+20, "valence_top_at": "zone-boundary point k = (0.5, 0.5, −0.5)", "distance_to_the_next_valence_band_eV": 0.4}, "structure": {"cell": {"a": 7.534, "b": 7.757, "c": 4.512, "beta": 101.23}, "sites": [["Hg", "2a", 0, 0, 0], ["P", "2a", 0, 0.5623, 0], ["Cl", "2b", 0, 0.1084, 0.5], ["F", "4c", 0.1115, 0.7161, 0.2096], ["F", "4c", 0.1154, 0.4197, 0.2078], ["F", "4c", 0.1501, 0.567, 0.7887]], "relaxed_in": "r²SCAN+rVV10", "starting_structure": "a calculated one from the Alexandria database"}, "ground_state": {"method": "r²SCAN+rVV10", "program": "dft", "energy_above_hull_meV_per_atom": 0, "magnetic_order": "none"}, "notes_on_the_results": {"notes": ["Electrons, whose edge lies at Γ: 0.20 mₑ along c, 1.21 along b and 1.67 normal to the bc plane, with a harmonic mean of 0.47. Their density-of-states mass, with all bands and valleys, is 0.71 mₑ. At the edge's own wavevector, the next band lies 5.81 eV higher. Among the states within 0.1 eV of the edge, that vertical distance falls to about 5.67 eV.", "Holes, whose edge lies at the zone-boundary point k = (0.5, 0.5, −0.5): 1.81 mₑ normal to the ab plane, 11.2 along a and over 4000 along b, with a harmonic mean of 4.66. Their density-of-states mass, with all bands and valleys, is 11.6 mₑ. At the edge's own wavevector, the next band lies 0.79 eV lower. Among the states within 0.1 eV of the edge, that vertical distance falls to about 0.40 eV.", "A check of the slopes at some points suggests that the interpolation makes the holes about 9% too heavy.", "The remaining notes are on the crystal's structure and ground state.", "The crystal's relaxation began in space group P1 with 9 atoms in the primitive cell, and ended within 0.03 Å of the higher symmetry of space group C2."]}, "run_times": {"this_property": ["r²SCAN+rVV10 single point with band energies, 5 runs (9 atoms, 72 k-points): from 5 s (bands at 320 k-points) to 13 s (bands at 218 k-points) on 16 vCPUs, summing to 45 s.", "r²SCAN+rVV10 single point with band energies (9 atoms, 72 k-points, bands at 1 k-point): 13 s on 4 vCPUs (Intel Xeon).", "BoltzTraP2, band interpolation and Boltzmann transport (9 atoms, 3 bands, 752 irreducible k-points): 19 s on 4 vCPUs (AMD EPYC).", "Together these used 14 vCPU-minutes."]}}